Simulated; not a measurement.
{"film": "amorphous ZrSiO₄", "guest": "V", "method": "Plane-wave PAW DFT in our DFT code, at Γ, in fixed periodic cells with one added atom of the guest. Many starts were proposed by a learned potential, and r²SCAN found every structure here, with a cutoff of 330 eV, coarse grids and a held total spin. Energies are single points at those structures, with a free spin and the program's search for lower electronic states, in r²SCAN, r²SCAN+rVV10 and PBEsol at 570 eV, and in HSE06 and DD-PBE0 at 510 eV. (The cutoffs are smooth, and the program's warnings quote their upper ends, 10% higher.) Another method may prefer another site, spin or path than r²SCAN's. DD-PBE0 is PBE0 with 1/ε∞ of exact exchange, here 0.3. A full shell with a wide gap was tested for a magnetic state only in r²SCAN. There is no spin–orbit coupling, and no thermal or zero-point term. A cell's highest filled and lowest empty Kohn–Sham levels are given where they lie at the guest, shifted for its images, which can put them outside the gap.", "cells": "The film is modelled by 6 periodic cells, with no surface, which were chosen from 8 for a low energy, a wide gap and few dangling bonds. First the learned potential PET-MAD-S 1.6 quenched them from the melt at a median rate of about 70 K/ps, with springs to keep hot anions from pairing. r²SCAN, in an earlier build of our DFT code, then aged each by keeping whichever of over 100 local disturbances lowered it, and r²SCAN+rVV10 relaxed it to zero stress. This record uses 2 of them.", "check_against_measurements": "We found no measured energy of solution or charge level to check these against. Ten ions' bonds in silica, two silicate glasses and As₂Se₃ were a mean of 3.7% from those in X-ray absorption, and mostly too long, which missed our mark of 3%. The measured ions have compensating charges nearby, which these lack, and six are in a glass of another composition.", "known_errors": "Cells scatter by a median 0.14 eV, and in 10 trials another seed's first search moved the stablest energy by a mean of 0.15 eV (each about 6% of a typical one), and at worst by 0.65 eV. In cells four times as large, 9 energies at charge +1 moved by a mean of 0.02 eV (about 1%), 16 at +2 by 0.10 eV (2%), and 10 at higher charges by 0.25 eV (5%), and at worst by 0.53 eV. About a tenth of charged sites have a potential that is centred away from the guest, and can be further off. VASP's r²SCAN, at the same structures, differed from 21 energies of solution by a mean of 0.04 eV (1.5%). A search twice as hard found a site over 0.1 eV lower for 16 of 81 charges, and ended that much higher for 3. Real films have rarer and deeper sites, and other defects, than a few small cells do, and their density may differ.", "film_alone": {"atoms_in_a_cell": {"O": 72, "Si": 18, "Zr": 18}, "density_g_per_cm3": 3.84, "r²SCAN_permittivity_at_Γ_as_a_median_of_three_cells": {"static": 10.43, "optical": 3.29}, "gap_at_Γ_eV": {"r²SCAN": 4.34, "r²SCAN+rVV10": 4.32, "PBEsol": 3.81, "HSE06": 5.51, "DD-PBE0": 6.78}}, "definitions": "An energy of solution is that of moving one atom from its own crystal (bcc V, relaxed in each semilocal method on a dense mesh), or from the vacuum, to the lowest site found in a cell. Any electrons go to or from the middle of that method's gap. A real contact sets another Fermi level, and each eV higher adds the charge × 1 eV, so a negative energy needn't mean that the metal dissolves. A charge is the whole cell's, and needn't be the guest's oxidation state. Its images are corrected by Kumagai and Oba's scheme. Charges from 0 to +5 were tried. A learned potential relaxed over 100 starts in a cell, in its voids and its bonds, and at each charge r²SCAN relaxed the lowest few and some others. In cell 1 r²SCAN also started from low sites found there for Ta, Fe and W. In cell 2 r²SCAN also started from low sites found there for Sc, Au, Ta and Nb. The guest replaces no atom, so a slow reaction with the film could end lower. A charge has values only if r²SCAN leaves no loose electron, hole or spin in the film in at least half of the cells, though the film's own bonds may take up or give a pair of electrons. A level under 0 or over the gap lies in a band. Two of the film's atoms count as bonded up to 0.33 Å over their covalent radii's sum, unless both are Si, Ge, B or P and they share two or more N, O or C neighbours. A bond is listed as broken or made only if their distance also changes by over 0.5 Å, and a metal's contacts with metals, Si or Ge aren't listed.", "stablest_charge_at_mid-gap": {"r²SCAN": "+3", "r²SCAN+rVV10": "+3", "PBEsol": "+4", "HSE06": "+3", "DD-PBE0": "+3"}, "its_mean_energy_of_solution_eV": {"from_its_crystal": {"r²SCAN": -2.72, "r²SCAN+rVV10": -2.79, "PBEsol": -1.97}, "from_the_free_atom": {"r²SCAN": -7.37, "r²SCAN+rVV10": -7.7, "PBEsol": -7.95, "HSE06": -7.63, "DD-PBE0": -7.85}}, "references'_moments_μB": {"the_free_atom": 5.0}, "mean_charge_levels_over_the_valence_edge_eV": {"r²SCAN": {"+5/+4": 0.78, "+4/+3": 2.01, "+3/+2": 3.3}, "r²SCAN+rVV10": {"+5/+4": 0.78, "+4/+3": 2.02, "+3/+2": 3.27}, "PBEsol": {"+5/+4": 0.87, "+4/+3": 2.1, "+3/+2": 3.32}, "HSE06": {"+5/+4": 1.01, "+4/+3": 2.49, "+3/+2": 4.17}, "DD-PBE0": {"+5/+4": 1.49, "+4/+3": 3.04, "+3/+2": 4.84}}, "methods_agree_on": {"the_stablest_charge": false, "the_sign_from_its_crystal": true, "the_sign_from_the_free_atom": true}, "by_charge": {"+2": {"mean_from_its_crystal_eV": {"r²SCAN": -1.59, "r²SCAN+rVV10": -1.68, "PBEsol": -0.36}, "mean_from_the_free_atom_eV": {"r²SCAN": -6.24, "r²SCAN+rVV10": -6.59, "PBEsol": -6.34, "HSE06": -6.21, "DD-PBE0": -6.41}, "r²SCAN_lowest_sites": {"cell 1": {"from_its_crystal_eV": -1.94, "charge_correction_in_that_eV": 0.56, "film's_bonds_changed": {"broken": {"Zr–O": 1}, "made": {"Zr–O": 3}}, "neighbours_Å": "O 1.98, O 2.08, O 2.09, O 2.13, O 2.17", "guest's_Bader_charge_e": 1.55, "cell's_moment_μB": 3.0, "guest's_Hirshfeld_moment_μB": 2.54, "highest_filled_level": {"over_the_film's_valence_edge_eV": 2.46, "share_on_the_guest": 0.78}, "atoms_within_3.6_Å_of_the_guest_xyz": "O 0.68 1.30 1.34; O -0.07 -1.97 0.69; O 1.73 0.67 -0.97; O -1.96 0.01 0.83; O -0.27 -0.43 -2.11; Si 1.22 0.15 -2.43; Zr -1.14 1.82 2.30; Si 0.71 -3.12 -0.13; Zr 2.57 1.77 0.80; Zr -1.64 -1.87 2.14; O 2.07 -2.47 -0.69; Si -3.33 -0.24 -0.12; O -1.30 3.11 0.54; O -2.88 -1.32 -1.28; Zr -1.49 -2.07 -2.46; O -1.10 -0.12 3.39"}, "cell 2": {"from_its_crystal_eV": -1.23, "charge_correction_in_that_eV": 0.67, "film's_bonds_changed": "none", "neighbours_Å": "O 1.99, O 2.08, O 2.30, O 2.38, O 2.41, Si 2.63", "guest's_Bader_charge_e": 1.55, "cell's_moment_μB": 3.0, "guest's_Hirshfeld_moment_μB": 2.67, "highest_filled_level": {"over_the_film's_valence_edge_eV": 1.8, "share_on_the_guest": 0.85}, "atoms_within_3.6_Å_of_the_guest_xyz": "O 1.65 1.10 0.21; O 0.32 -0.48 2.00; O -1.35 1.85 -0.09; O -0.01 -0.07 -2.37; O 1.84 -1.22 -0.97; Si 0.69 -1.51 -2.03; O -0.46 -2.43 -1.35; Si -1.34 2.10 1.50; O -2.00 0.78 2.18; Si 1.69 2.25 1.31; O 0.18 2.57 1.86; O 0.87 2.34 -2.14; O -3.03 0.16 -1.30; Si 0.00 1.41 -3.11; Zr 3.42 -0.04 -0.38"}}}, "+3": {"mean_from_its_crystal_eV": {"r²SCAN": -2.72, "r²SCAN+rVV10": -2.79, "PBEsol": -1.77}, "mean_from_the_free_atom_eV": {"r²SCAN": -7.37, "r²SCAN+rVV10": -7.7, "PBEsol": -7.75, "HSE06": -7.63, "DD-PBE0": -7.85}, "r²SCAN_lowest_sites": {"cell 1": {"from_its_crystal_eV": -3.11, "charge_correction_in_that_eV": 0.9, "film's_bonds_changed": {"broken": {"Zr–O": 10}, "made": {"Zr–O": 9, "Si–O": 1}}, "neighbours_Å": "O 1.82, O 1.85, O 1.95, O 2.08, O 2.12", "guest's_Bader_charge_e": 1.95, "cell's_moment_μB": 2.0, "guest's_Hirshfeld_moment_μB": 1.76, "highest_filled_level": {"over_the_film's_valence_edge_eV": 1.85, "share_on_the_guest": 0.76}}, "cell 2": {"from_its_crystal_eV": -2.32, "charge_correction_in_that_eV": 0.75, "film's_bonds_changed": {"broken": {"Zr–O": 15, "Si–O": 3}, "made": {"Zr–O": 13, "Si–O": 3}}, "neighbours_Å": "O 1.78, O 1.96, O 1.97, O 2.02, O 2.02", "guest's_Bader_charge_e": 1.96, "cell's_moment_μB": 2.0, "guest's_Hirshfeld_moment_μB": 1.7, "highest_filled_level": {"over_the_film's_valence_edge_eV": 1.84, "share_on_the_guest": 0.7}, "lowest_empty_level": {"over_the_film's_valence_edge_eV": 3.07, "share_on_the_guest": 0.68}, "atoms_within_3.6_Å_of_the_guest_xyz": "O -0.63 -1.43 -0.85; O 1.90 0.01 -0.49; O -1.36 0.72 1.24; O 0.47 -0.89 1.75; O -0.24 1.34 -1.49; Zr 1.68 1.13 -2.19; Si 0.91 -2.46 1.64; Zr -0.62 0.18 3.16; O 1.92 -2.68 0.36; Si -2.85 1.24 1.63; O 1.65 1.42 2.83"}}}, "+4": {"mean_from_its_crystal_eV": {"r²SCAN": -2.56, "r²SCAN+rVV10": -2.65, "PBEsol": -1.97}, "mean_from_the_free_atom_eV": {"r²SCAN": -7.21, "r²SCAN+rVV10": -7.56, "PBEsol": -7.95, "HSE06": -7.36, "DD-PBE0": -7.51}, "r²SCAN_lowest_sites": {"cell 1": {"from_its_crystal_eV": -2.55, "charge_correction_in_that_eV": 1.81, "film's_bonds_changed": {"broken": {"Zr–O": 10}, "made": {"Zr–O": 9, "Si–O": 1}}, "neighbours_Å": "O 1.73, O 1.76, O 1.88, O 1.95, O 2.08", "guest's_Bader_charge_e": 2.21, "cell's_moment_μB": 1.0, "guest's_Hirshfeld_moment_μB": 0.93, "highest_filled_level": {"over_the_film's_valence_edge_eV": 0.25, "share_on_the_guest": 0.72}, "lowest_empty_level": {"over_the_film's_valence_edge_eV": 1.46, "share_on_the_guest": 0.73}, "atoms_within_3.6_Å_of_the_guest_xyz": "O -0.87 -0.22 1.48; O 0.20 -1.48 -0.94; O 1.72 -0.28 0.70; O 0.37 1.71 -0.86; O -1.73 0.54 -1.01; Si -0.78 1.46 -2.07; Si -0.86 -2.67 -1.23; Si 2.19 -1.59 1.65; O -0.14 0.45 -3.14; Si -1.41 0.08 2.97; O -1.96 -2.70 -0.08; Si -3.39 0.37 -1.03"}, "cell 2": {"from_its_crystal_eV": -2.58, "charge_correction_in_that_eV": 1.27, "film's_bonds_changed": {"broken": {"Zr–O": 14, "Si–O": 3}, "made": {"Zr–O": 12, "Si–O": 3}}, "neighbours_Å": "O 1.63, O 1.94, O 1.94, O 1.95, O 1.98", "guest's_Bader_charge_e": 2.17, "cell's_moment_μB": 1.0, "guest's_Hirshfeld_moment_μB": 0.95, "highest_filled_level": {"over_the_film's_valence_edge_eV": 0.58, "share_on_the_guest": 0.75}, "lowest_empty_level": {"over_the_film's_valence_edge_eV": 2.37, "share_on_the_guest": 0.59}, "atoms_within_3.6_Å_of_the_guest_xyz": "O -0.62 -1.29 -0.78; O -0.12 1.46 -1.27; O 0.55 -0.70 1.73; O 1.89 0.04 -0.44; O -1.34 0.74 1.25; Zr 1.82 1.29 -2.06; Si 0.99 -2.29 1.74; Zr -0.55 0.38 3.21; O 2.01 -2.57 0.48; O -0.38 -3.11 1.48; Si -2.80 1.35 1.66"}}}, "+5": {"mean_from_its_crystal_eV": {"r²SCAN": -1.17, "r²SCAN+rVV10": -1.27, "PBEsol": -0.93}, "mean_from_the_free_atom_eV": {"r²SCAN": -5.82, "r²SCAN+rVV10": -6.18, "PBEsol": -6.91, "HSE06": -5.61, "DD-PBE0": -5.61}, "r²SCAN_lowest_sites": {"cell 1": {"charge_correction_in_that_eV": 2.8, "film's_bonds_changed": {"broken": {"Zr–O": 10, "Si–O": 1}, "made": {"Si–O": 2, "Zr–O": 8}}, "neighbours_Å": "O 1.67, O 1.71, O 1.73, O 2.00, O 2.05", "guest's_Bader_charge_e": 2.36, "cell's_moment_μB": 0, "lowest_empty_level": {"over_the_film's_valence_edge_eV": 1.5, "share_on_the_guest": 0.69}, "atoms_within_3.6_Å_of_the_guest_xyz": "O 0.12 1.59 -0.50; O -1.67 -0.22 -0.28; O 0.69 -1.07 -1.18; O 1.39 0.14 1.44; O -0.37 -1.39 1.46; Si 0.79 -0.84 2.63; O -1.56 1.52 1.88; Si 0.23 -2.35 -2.14; O 1.12 1.60 -2.91; Zr -2.23 2.70 0.34"}, "cell 2": {"from_its_crystal_eV": -1.33, "charge_correction_in_that_eV": 2.14, "film's_bonds_changed": {"broken": {"Zr–O": 14, "Si–O": 3}, "made": {"Zr–O": 11, "Si–O": 3}}, "neighbours_Å": "O 1.61, O 1.82, O 1.82, O 1.91, O 1.95", "guest's_Bader_charge_e": 2.35, "cell's_moment_μB": 0, "lowest_empty_level": {"over_the_film's_valence_edge_eV": 0.77, "share_on_the_guest": 0.73}, "atoms_within_3.6_Å_of_the_guest_xyz": "O -0.63 -1.29 -0.74; O 1.76 -0.06 -0.42; O -0.19 1.38 -1.18; O 0.50 -0.73 1.69; O -1.34 0.70 1.22; Zr 1.79 1.25 -2.04; Si 0.95 -2.34 1.75; Zr -0.58 0.36 3.23; O 1.96 -2.63 0.49; O -0.43 -3.13 1.48; Si -2.82 1.30 1.64"}}}}, "charges_with_no_value": {"0": "In r²SCAN an electron lies in the film, away from the guest, in most or all of the cells.", "+1": "In r²SCAN an electron lies in the film, away from the guest, in most or all of the cells."}, "run_times": ["the guest's starting places, by geometry alone, 2 runs: 5 to 6 s each on 4 vCPUs (AMD EPYC 9755).", "relaxations with a learned potential, and not DFT, 24 runs (109 atoms): 6 to 23 s each on one shared H100.", "relaxations at each charge, in r²SCAN at the searches' cutoff, in our DFT code, 2 runs (109 atoms): 183 to 279 s each on one H100.", "relaxations at each charge, in r²SCAN at the searches' cutoff, in our DFT code, 8 runs (109 atoms): 279 to 3,156 s each on 4 vCPUs (AMD EPYC 9755).", "relaxations of the film with the guest taken out, in r²SCAN at the searches' cutoff, in our DFT code, 8 runs (108 atoms): 234 to 663 s each on 4 vCPUs (AMD EPYC 9755).", "single points in r²SCAN, with the search for lower states, in our DFT code, 8 runs (108 atoms): 70 to 444 s each on 8 vCPUs (AMD EPYC 9755).", "single points in r²SCAN, then r²SCAN+rVV10, then PBEsol, with the search for lower states, in our DFT code, 10 runs (108 to 109 atoms): 109 to 464 s each on 8 vCPUs (AMD EPYC, AMD EPYC 9755).", "single points in HSE06, then DD-PBE0, with the search for lower states, in our DFT code, 2 runs (108 atoms): 16 to 18 s each on one H200.", "single points in HSE06, then DD-PBE0, with the search for lower states, in our DFT code, 8 runs (109 atoms): 16 to 52 s each on one H100.", "the free atom in r²SCAN, in our DFT code (1 atoms): 92 s on 8 vCPUs (AMD EPYC).", "the free atom in r²SCAN+rVV10, in our DFT code (1 atoms): 97 s on 8 vCPUs (AMD EPYC).", "the free atom in PBEsol, in our DFT code (1 atoms): 85 s on 8 vCPUs (AMD EPYC).", "the free atom in HSE06, in our DFT code (1 atoms): 114 s on 8 vCPUs (AMD EPYC).", "the free atom in DD-PBE0, in our DFT code (1 atoms): 273 s on 8 vCPUs (Intel Xeon 6975P-C).", "the guest's own crystal, relaxed in r²SCAN, in our DFT code (1 atoms): 15 s on 8 vCPUs (AMD EPYC).", "the guest's own crystal, relaxed in r²SCAN+rVV10, in our DFT code (1 atoms): 14 s on 8 vCPUs (AMD EPYC).", "the guest's own crystal, relaxed in PBEsol, in our DFT code (1 atoms): 9 s on 8 vCPUs (AMD EPYC)."]}